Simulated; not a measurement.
{"formula": "Sc4HfZr", "space_group": "C2/c", "property": "relaxed structure and formation energy", "method": {"name": "r²SCAN", "program": "dft", "known_error": "On alloys and other crystals with few anions or none in our tests, it missed measured formation enthalpies by 0.05 eV per atom and volumes by 1.5% on average. Its competing phases and elements may have used any of our builds. Put on one zero, their energies agreed within 0.13 meV per atom in nine of ten, but about one magnetic run in fifty ended in another state."}, "notes": ["A learned potential took the relaxation's first steps, and DFT finished it. No distortion of lower symmetry was looked for, except any that an order of spins or orbitals brings, so the crystal may be unstable against one.", "The values with spin–orbit coupling rest on a further run, with no atom moved and the spins started along c. All the others leave it out.", "The hull is built from a list of measured and predicted phases of these elements, in the same method. Most of those were relaxed by a learned potential and then loosely by DFT, which in a few left the potential's cell as it was.", "In our tests the cohesive energies of 22 transition metals missed by 0.4 eV per atom on average, and a compound carries its elements' errors in proportion.", "The states at the Fermi level are averaged over about 0.1 eV.", "A label such as Sc1 counts that element's sites, in the structure's order.", "The formation energy is relative to hcp Sc (ferromagnetic in r²SCAN, unlike the real metal; the moments lower that metal by about 40 meV per Sc atom), hcp Hf and ω-Zr (lower in r²SCAN than its usual form).", "Our list of phases has no other structure of this formula, so none was compared.", "r²SCAN can give a metal moments that are too large, or that the real one lacks, and can choose the wrong order."], "values": {"formation_energy_eV_per_atom": 0.023, "energy_above_hull_meV_per_atom": 32, "cohesive_energy_eV_per_atom": 4.67, "band_gap_eV": 0.0, "states_at_fermi_level_per_eV_per_atom": 0.98, "unenhanced_sommerfeld_coefficient_mJ_per_K2_per_mol_of_atoms": 2.31, "density_g_per_cm3": 5.15, "volume_Å3_per_atom": 24.18, "magnetic_order": "ferromagnetic", "kind_of_order_is_decided_in_this_method": true, "net_moment_μB_per_formula_unit": 1.65, "formation_energy_with_spin_orbit_eV_per_atom": 0.022, "band_gap_with_spin_orbit_eV": 0.0, "states_at_fermi_level_with_spin_orbit_per_eV_per_atom": 0.98, "dimensions_of_bonding": 3, "is_polar": false, "nearest_neighbours_Å": {"Sc–Hf": 3.04, "Sc–Zr": 3.05, "Sc–Sc": 3.18}, "neighbours": {"Sc1": "11 Sc at 3.18 to 3.53 Å, 1 Zr at 3.40 Å and 1 Hf at 3.42 Å", "Sc2": "2 Hf at 3.04 and 3.16 Å, 2 Zr at 3.05 and 3.18 Å and 7 Sc at 3.18 to 3.28 Å", "Hf": "6 Sc (2 at 3.04, 2 at 3.16 and 2 at 3.42 Å), 2 Hf at 3.16 Å and 4 Zr (2 at 3.17 and 2 at 3.22 Å) [anticuboctahedron]", "Zr": "6 Sc (2 at 3.05, 2 at 3.18 and 2 at 3.40 Å), 4 Hf (2 at 3.17 and 2 at 3.22 Å) and 2 Zr at 3.18 Å [anticuboctahedron]"}, "lowest_mixture_of_other_formulas": [{"formula": "Sc", "share_of_atoms": 0.65}, {"formula": "HfZr2", "space_group": "P6/mmm", "share_of_atoms": 0.25, "formation_energy_eV_per_atom": -0.03, "structure_is_from": "OQMD"}, {"formula": "ScHf5", "space_group": "P-62m", "share_of_atoms": 0.1, "formation_energy_eV_per_atom": -0.006, "structure_is_from": "the Materials Project"}], "energy_above_that_mixture_meV_per_atom": 32}, "structure": {"cell": {"a": 6.443, "b": 17.833, "c": 5.993, "beta": 122.55}, "sites": [["Sc", "8f", 0.2503, 0.0524, 0.2499], ["Sc", "8f", 0.2495, 0.3741, 0.2477], ["Hf", "4e", 0, 0.7214, 0.25], ["Zr", "4e", 0, 0.2204, 0.25]], "relaxed_in": "r²SCAN", "before_relaxation": {"source": "a calculated one from the Alexandria database", "space_group": "C2/c", "cell": {"a": 6.446, "b": 17.628, "c": 5.989, "beta": 122.51}, "sites": [["Sc", "8f", 0.2495, 0.0527, 0.2491], ["Sc", "8f", 0.2488, 0.3745, 0.2473], ["Hf", "4e", 0, 0.7211, 0.25], ["Zr", "4e", 0, 0.2198, 0.25]]}}, "run_times": {"relaxation_and_ground_state": ["The learned potential PET-MAD, first guess at the structure, which DFT may not use (12 atoms): 12 s on 4 vCPUs (AMD EPYC).", "r²SCAN single point, 2 runs (12 atoms): 29 s (120 k-points, light settings) and 32 s (40 k-points, spin-polarised) on 4 vCPUs.", "r²SCAN single point, 12 runs (spin-polarised): from 16 s (12 atoms, 120 k-points, light settings) to 1.8 min (24 atoms, 60 k-points, light settings) on 16 vCPUs (AMD EPYC), summing to 8.9 min.", "r²SCAN relaxation, 2 runs (spin-polarised): 51 s (12 atoms, 135 k-points, 5 steps) and 1.9 min (24 atoms, 180 k-points, 4 steps) on 16 vCPUs.", "r²SCAN single point, 4 runs (spin-polarised, light settings): from 78 s (12 atoms, 120 k-points) to 3.8 min (24 atoms, 60 k-points) on 16 vCPUs (AMD EPYC), summing to 11 min.", "r²SCAN single point with band energies (12 atoms, 360 k-points, bands at 232 k-points, spin-polarised): 83 s on 16 vCPUs (AMD EPYC).", "r²SCAN single point with density of states (12 atoms, 75 k-points, 600-point k-mesh for the density of states, spin-polarised): 31 s on 16 vCPUs (AMD EPYC).", "r²SCAN+SOC single point with density of states (12 atoms, 75 k-points, 600-point k-mesh for the density of states): 2.2 min on 16 vCPUs (Intel Xeon).", "Together these used 7.1 vCPU-hours."]}}